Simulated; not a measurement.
{"formula": "Ti3Ir2Zn", "space_group": "P-3m1", "property": "relaxed structure and formation energy", "method": {"name": "r²SCAN", "program": "dft", "known_error": "On alloys and other crystals with few anions or none in our tests, it missed measured formation enthalpies by 0.05 eV per atom and volumes by 1.5% on average. Its competing phases and elements may have used any of our builds. Put on one zero, their energies agreed within 0.13 meV per atom in nine of ten, but about one magnetic run in fifty ended in another state."}, "notes": ["A learned potential took the relaxation's first steps, and DFT finished it. No distortion of lower symmetry was looked for, except any that an order of spins or orbitals brings, so the crystal may be unstable against one.", "The values with spin–orbit coupling rest on a further run, with no atom moved. All the others leave it out.", "The hull is built from a list of measured and predicted phases of these elements, in the same method. Most of those were relaxed by a learned potential and then loosely by DFT, which in a few left the potential's cell as it was.", "In our tests the cohesive energies of 22 transition metals missed by 0.4 eV per atom on average, and a compound carries its elements' errors in proportion.", "The states at the Fermi level are averaged over about 0.1 eV.", "A label such as Ti1 counts that element's sites, in the structure's order.", "The formation energy is relative to ω-Ti (lower in r²SCAN than its usual form), fcc Ir and hcp Zn.", "Our list of phases has no other structure of this formula, so none was compared."], "caution": "Some of these results are doubtful; see the notes after them.", "values": {"formation_energy_eV_per_atom": -0.698, "energy_above_hull_meV_per_atom": 48, "cohesive_energy_eV_per_atom": 5.66, "band_gap_eV": 0.0, "states_at_fermi_level_per_eV_per_atom": 0.83, "unenhanced_sommerfeld_coefficient_mJ_per_K2_per_mol_of_atoms": 1.95, "density_g_per_cm3": 10.84, "volume_Å3_per_atom": 15.15, "magnetic_order": "none", "formation_energy_with_spin_orbit_eV_per_atom": -0.694, "band_gap_with_spin_orbit_eV": 0.0, "states_at_fermi_level_with_spin_orbit_per_eV_per_atom": 0.84, "dimensions_of_bonding": 3, "is_polar": false, "nearest_neighbours_Å": {"Ti–Ir": 2.59, "Ti–Zn": 2.71}, "neighbours": {"Ti1": "2 Zn at 2.75 Å, 6 Ir at 2.77 Å and 6 Ti at 3.08 Å", "Ti2": "5 Ir (1 at 2.59, 3 at 2.60 and 1 at 2.91 Å), 3 Zn at 2.71 Å and 6 Ti (3 at 3.08 and 3 at 3.20 Å)", "Ir": "8 Ti at 2.59 to 2.91 Å and 3 Zn at 2.99 Å", "Zn": "8 Ti (6 at 2.71 and 2 at 2.75 Å) and 6 Ir at 2.99 Å"}, "shortest_distances_of_other_pairs_Å": {"Ir–Ir": 3.41}, "lowest_mixture_of_other_formulas": [{"formula": "TiIr", "space_group": "Cmmm", "share_of_atoms": 0.5, "formation_energy_eV_per_atom": -0.957, "structure_is_from": "OQMD"}, {"formula": "Ti2Ir", "space_group": "I4/mmm", "share_of_atoms": 0.25, "formation_energy_eV_per_atom": -0.781, "structure_is_by_analogy": true}, {"formula": "TiZn2", "space_group": "P6_3/mmc", "share_of_atoms": 0.25, "formation_energy_eV_per_atom": -0.29, "structure_is_from": "the Materials Project"}], "energy_above_that_mixture_meV_per_atom": 48}, "structure": {"cell": {"a": 4.368, "c": 5.5}, "sites": [["Ti", "1a", 0, 0, 0], ["Ti", "2d", "1/3", "2/3", 0.3214], ["Ir", "2d", "1/3", "2/3", 0.7917], ["Zn", "1b", 0, 0, 0.5]], "relaxed_in": "r²SCAN", "before_relaxation": {"source": "a calculated one from the Alexandria database", "space_group": "P-3m1", "cell": {"a": 4.4, "c": 5.499}, "sites": [["Ti", "1a", 0, 0, 0], ["Ti", "2d", "1/3", "2/3", 0.3199], ["Ir", "2d", "1/3", "2/3", 0.7961], ["Zn", "1b", 0, 0, 0.5]]}}, "notes_on_the_results": {"notes": ["In a separate calculation of its elastic constants at 0 K, a strain lowered the structure's energy, so it came out mechanically unstable. These values are for it undistorted.", "No lower state came from starting with parallel or opposed spins."]}, "run_times": {"relaxation_and_ground_state": ["The learned potential PET-MAD, first guess at the structure, which DFT may not use (6 atoms): 15 s on 4 vCPUs (AMD EPYC).", "r²SCAN single point, 14 runs: from 7 s to 16 s (both of those: 6 atoms, 448 k-points, spin-polarised, light settings) on 4 vCPUs, summing to 2.5 min.", "r²SCAN single point, 2 runs (12 atoms, spin-polarised, light settings): 10 s (224 k-points) and 16 s (256 k-points) on 16 vCPUs (AMD EPYC).", "r²SCAN relaxation (6 atoms, 525 k-points, 7 steps): 14 s on 4 vCPUs (Intel Xeon).", "r²SCAN relaxation (6 atoms, 972 k-points, 6 steps): 11 s on 16 vCPUs (AMD EPYC).", "r²SCAN single point with band energies (6 atoms, 486 k-points, bands at 231 k-points): 10 s on 4 vCPUs (AMD EPYC).", "r²SCAN single point with density of states (6 atoms, 243 k-points, 1,944-point k-mesh for the density of states): 14 s on 4 vCPUs (Intel Xeon).", "r²SCAN+SOC single point with density of states (6 atoms, 243 k-points, 1,944-point k-mesh for the density of states): 13 s on 16 vCPUs (AMD EPYC).", "Together these used 27 vCPU-minutes."]}}